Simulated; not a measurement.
{"formula": "BiSc2IrO8", "space_group": "Cmmm", "property": "surface energy and band edges", "of": {"face": "(1 3 0)", "terminations": ["2 O, with half a plane of O at 0.60 Å and BiIr at 1.22 Å beneath it as cut", "half a plane of O, with 2 O at 0.26 Å, 2 Sc at 0.40 Å, 2 O at 0.84 Å and BiIr at 1.48 Å beneath it as cut"]}, "method": {"name": "r²SCAN on a slab", "program": "dft"}, "notes": ["The cut isn't flat, but goes round some atoms.", "The cut breaks 11.8 Sc–O (2.12 to 2.13 Å) and 1.5 Bi–O (2.08 Å) bonds per nm², for the two new faces together.", "The slab's two sides differ, so its energy and stress are their means, and any pair of numbers is in the order of the terminations.", "The slab is bare and stoichiometric. A learned potential (PET-OMat) chose its cut.", "The values leave out spin–orbit coupling.", "The remaining notes are on the crystal's structure and ground state.", "The magnetic orders were compared without spin–orbit coupling, which is strong on Ir, and can change which is lowest.", "r²SCAN can choose the wrong magnetic order, or give one to a crystal that really has none."], "caution": "Some of these results are doubtful; see the notes after them.", "structure": {"cell": {"a": 6.674, "b": 6.835, "c": 6.43}, "sites": [["Bi", "2a", 0, 0, 0], ["Sc", "4l", 0, 0.5, 0.2544], ["Ir", "2d", 0, 0, 0.5], ["O", "4g", 0.3119, 0, 0], ["O", "4h", 0.2873, 0, 0.5], ["O", "8n", 0, 0.1889, 0.2697]], "relaxed_in": "r²SCAN", "starting_structure": "a calculated one from the Alexandria database", "slab": {"atoms": 192, "thickness_A": 17.2, "surface_cell": {"a": 12.38, "b": 12.38, "gamma": 62.6}}}, "values": {"mean_surface_energy_J_per_m2": null, "ionisation_energy_eV": null, "electron_affinity_eV": null}, "ground_state": {"method": "r²SCAN", "program": "dft", "energy_above_hull_meV_per_atom": 0, "magnetic_order": "antiferromagnetic"}, "notes_on_the_results": {"notes": ["As cut, the slab has an electric field inside, from a polar cut or from charge that passes between its sides, and it wasn't relaxed. Another termination of this face needn't have one. Such a field tilts a slab's levels, and makes its energy depend on its thickness. So its figures are unreliable, and none is given as a value.", "The remaining notes are on the crystal's structure and ground state.", "Without a U, the gap in r²SCAN of a compound with moments on an open d shell can be several times too narrow."], "on_the_method": {"known_error": "None applies, since it gives no value."}}, "run_times": {"this_property": ["The learned potential PET-OMat, first guess at the structure, which DFT may not use (24 atoms): 11 s on 4 vCPUs (Intel Xeon).", "The learned potential PET-OMat, screening and relaxations of candidate slabs, 5 runs: from 8 s (at most 96 atoms) to 6.9 min (at most 96 atoms, 8 faces) on 16 vCPUs, summing to 18 min.", "r²SCAN relaxation in a fixed cell, 6 runs (spin-polarised, cell with vacuum): from 61 s (72 atoms, 8 k-points, 5 steps) to 5.3 min (192 atoms, 4 k-points, 6 steps) on 16 vCPUs, summing to 21 min.", "r²SCAN single point, 15 runs (spin-polarised): from 16 s (24 atoms, 150 k-points) to 8.6 min (192 atoms, 9 k-points, cell with vacuum) on 16 vCPUs, summing to 41 min.", "r²SCAN single point, 2 runs (192 atoms, 25 k-points, spin-polarised, cell with vacuum): 8.0 to 8.9 min each on 32 vCPUs (AMD EPYC).", "r²SCAN single point with band energies, 4 runs (spin-polarised): from 11 s (24 atoms, 75 k-points, bands at 1 k-point) to 13 min (192 atoms, 9 k-points, bands at 10 k-points, cell with vacuum) on 16 vCPUs (AMD EPYC), summing to 21 min.", "r²SCAN single point with band energies (24 atoms, 3×3×3 k-mesh, bands at 1 k-point, spin-polarised): 22 s on 4 vCPUs (Intel Xeon).", "HSE06 single point with band energies (24 atoms, 3×3×3 k-mesh, bands at 5 k-points, spin-polarised): 44 s on 16 vCPUs (AMD EPYC).", "HSE06 single point, 2 runs (spin-polarised, cell with vacuum): 6.5 min (72 atoms, 6 k-points) and 16 min (120 atoms, 4 k-points) on 16 vCPUs (AMD EPYC).", "HSE06 single point, unfinished (96 atoms, 6 k-points, spin-polarised, cell with vacuum): 5.0 h on 32 vCPUs (Intel Xeon).", "Together these used 202 vCPU-hours.", "These runs were for 4 cuts of its faces together."]}}